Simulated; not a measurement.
{"material": "ZrSi on CdSe(000-1)", "family": "semiconductors under one contact", "design": {"semiconductor": "CdSe", "face": "(000-1)", "contact": "ZrSi"}, "name": "ZrSi on CdSe(000-1)", "semiconductor": "CdSe", "semiconductor_face": "(000-1)", "contact": "ZrSi", "contact_structure": "FeB type", "contact_space_group": "Pnma", "spin": "none, so any magnetic order is left out", "terminating_element": null, "segregated_element": null, "method": "Periodic cells of alternating semiconductor and contact, each with two interfaces and its own orientation of the contact, which takes the strain. The learned potential PET-MAD chose each cell's endings and arrangement. Our DFT code then relaxed all but the semiconductor's middle in r²SCAN (PAW, 480 eV). A barrier joins r²SCAN's Fermi level to the bulk's HSE06 band edges through the electrostatic potential in that middle, with spin–orbit coupling in the valence edge. It is the named face's, and the interface energy is the mean of that face's and the opposite one's. The interface energy is against the bulk semiconductor and the strained contact, whose strain energy is the learned potential's, at the chemical potentials given, which are in the middle of any range that is left free, and against the pure element for any added atoms. That with no reservoir has each cell at the potentials that favour it least, of those that the two crystals allow. A relaxation has settled once its forces are under 0.12 eV/Å and the next step promises under 0.03 eV, or once they are under 0.35 eV/Å and two steps have gained under 0.03 eV.", "check_against_measurements": {"summary": "The calculated electron barriers were compared with 84 published values, for cleanly laid metals and a few silicides on 16 semiconductors, and their difference between two semiconductors under one contact was 0.42 eV off (root mean square), or 0.38 eV without two partly finished cases. Diamond, SiC, GaN and ZnO were then set aside, as their barriers had been 0.6 to 1.2 eV off in separate checks of changing the contact, and on the other eleven it was 0.30 eV off, against 0.58 eV for predicting none, with barriers that were 0.16 eV too low on average, and nearly 0.4 eV on ZnS, ZnTe and CdTe. The difference between two contacts on one III–V crystal was worse than predicting none, and so was that between two nitrides or other such compounds on Si or Ge. On Ge, counting a later comparison, six of the seven contacts that were calculated under 0.35 eV measure 0.49 to 0.60. The ordered alloys, InAs, GaSb, AlSb, AlP, BP, BAs, BeTe, CdSe, the polar faces of CdS, compound contacts on any of these but Si and Ge, hole barriers, interface energies and the effect of changing the face are unchecked.", "properties": {"electron barrier": {"bar": "missed, with an error in a change of 0.42 eV, against a bar of 0.40 and 1.50 for predicting no change, once two partly finished cases are counted", "least_change_taken_as_resolved": "0.45 eV"}}, "failed": {"a barrier's change between two contacts on one III–V crystal": "an error in a change of 0.22 eV, against a bar of 0.40 and 0.17 for predicting no change", "a barrier's change between two nitrides or other such compounds on Si or Ge": "an error in a change of 0.36 eV, against a bar of 0.40 and 0.26 for predicting no change"}}, "notes": ["on this polar face the barrier is rough, as the potential's slope in the semiconductor's middle is followed in a straight line to the face", "every interface is clean and at 0 K; the search lets the outer 3 to 4 Å of each crystal mix, which for a reactive metal can take up most or all of the contact, as that may be only 11 Å thick", "the search is short and can miss the lowest arrangement, and the barriers have no image lowering or band bending", "the k-mesh is shifted to leave out the zone's centre, so states at a band's very edge aren't sampled; a negative barrier means that the Fermi level lies in the band, and its size is rough", "VASP supplied the band edges' small steps from the k-mesh to the true extrema, and the spin–orbit shift", "the search could add or remove outer atoms, so the element that meets the contact needn't be the one that usually ends this face"], "caution": "Some of these results are doubtful; see the notes after them.", "electron_barrier_eV": 0.1, "hole_barrier_eV": 1.31, "hse06_band_gap_eV": 1.41, "interface_energy_J_per_m2": -0.14, "interface_energy_with_no_reservoir_J_per_m2": 1.17, "values_are": "means over the cells", "cells_without_a_result": 0, "barrier_standard_error_eV": 0.1, "barrier_standard_error_is": "from the 0.14 eV by which such a contact's cells usually scatter", "chemical_potentials_against_the_elements_eV": {"Cd": -0.76, "Se": -0.76, "Zr": -0.99, "Si": -0.99}, "cells": [{"contact_face": "(100)", "contact_strains_percent": [2.2, -0.8], "area_angstrom2": 81.8, "formula": "Cd35Se42Si32Zr40", "electron_barrier_eV": 0.07, "hole_barrier_eV": 1.35, "interface_energy_J_per_m2": -0.33, "rough_electron_barrier_at_the_opposite_face_eV": -0.34, "k_mesh": [4, 4, 1], "largest_force_eV_per_angstrom": 0.109, "relaxation_settled": true, "thickest_mixed_layer_angstrom": 0.0, "contact_atoms": 72, "contact_atoms_over_3.6_angstrom_from_the_semiconductors": 54, "structure_from_the_learned_potential": {"lattice_angstrom": [[6.519, 3.764, 0.0], [-8.692, 7.528, 0.0], [-1.948, -0.419, 43.11]], "species": ["Si", "Si", "Si", "Si", "Si", "Si", "Si", "Si", "Zr", "Zr", "Zr", "Zr", "Zr", "Zr", "Zr", "Zr", "Se", "Se", "Se", "Se", "Se", "Se", "Cd", "Cd", "Cd", "Cd", "Cd", "Se", "Se", "Se", "Se", "Se", "Cd", "Cd", "Cd", "Cd", "Cd", "Se", "Se", "Se", "Se", "Se", "Cd", "Cd", "Cd", "Cd", "Cd", "Se", "Se", "Se", "Se", "Se", "Cd", "Cd", "Cd", "Cd", "Cd", "Se", "Se", "Se", "Se", "Se", "Cd", "Cd", "Cd", "Cd", "Cd", "Se", "Se", "Se", "Se", "Se", "Cd", "Cd", "Cd", "Cd", "Cd", "Se", "Se", "Se", "Se", "Se", "Cd", "Cd", "Cd", "Cd", "Cd", "Se", "Se", "Se", "Se", "Se", "Se", "Zr", "Zr", "Zr", "Zr", "Zr", "Zr", "Zr", "Zr", "Si", "Si", "Si", "Si", "Si", "Si", "Si", "Si", "Zr", "Zr", "Zr", "Zr", "Zr", "Zr", "Zr", "Zr", "Si", "Si", "Si", "Si", "Si", "Si", "Si", "Si", "Zr", "Zr", "Zr", "Zr", "Zr", "Zr", "Zr", "Zr", "Si", "Si", "Si", "Si", "Si", "Si", "Si", "Si", "Zr", "Zr", "Zr", "Zr", "Zr", "Zr", "Zr", "Zr"], "cartesian_positions_angstrom": [[-3.898, 4.305, -15.783], [-0.635, 6.188, -15.784], [5.346, 3.338, -15.563], [2.085, 1.451, -15.56], [0.255, 8.391, -15.172], [2.945, 3.727, -15.156], [-2.997, 6.512, -15.158], [-0.306, 1.847, -15.148], [-1.607, 4.111, -14.313], [1.652, 5.996, -14.304], [-1.066, 10.657, -14.022], [-4.336, 8.8, -14.013], [-4.568, 5.423, -13.246], [4.546, 4.7, -13.22], [-1.271, 7.328, -13.23], [1.322, 2.831, -13.203], [0.022, 5.053, -12.306], [-3.193, 3.204, -12.233], [0.265, 0.813, -11.788], [-3.509, 7.356, -11.77], [3.513, 2.776, -11.673], [-0.187, 9.186, -11.653], [-8.686, 7.537, -9.237], [2.218, 3.714, -9.301], [-4.337, 7.533, -9.22], [-0.02, 7.592, -9.292], [-2.201, 3.747, -9.419], [2.195, 1.236, -8.396], [-4.32, 4.994, -8.46], [-2.178, 8.819, -8.395], [4.335, 5.053, -8.462], [-0.003, 5.018, -8.577], [2.173, 1.255, -5.757], [-4.346, 5.018, -5.757], [-2.173, 8.782, -5.757], [4.346, 5.018, -5.757], [0.0, 5.018, -5.757], [-4.346, 7.528, -4.877], [-2.173, 3.764, -4.877], [0.0, 7.528, -4.877], [0.0, 0.0, -4.877], [2.173, 3.764, -4.877], [-4.346, 7.528, -2.212], [-2.173, 3.764, -2.212], [0.0, 7.528, -2.212], [0.0, 0.0, -2.212], [2.173, 3.764, -2.212], [2.173, 1.255, -1.332], [-4.346, 5.018, -1.332], [-2.173, 8.782, -1.332], [4.346, 5.018, -1.332], [0.0, 5.018, -1.332], [2.173, 1.255, 1.332], [-4.346, 5.018, 1.332], [-2.173, 8.782, 1.332], [4.346, 5.018, 1.332], [0.0, 5.018, 1.332], [-4.346, 7.528, 2.212], [-2.173, 3.764, 2.212], [0.0, 7.528, 2.212], [0.0, 0.0, 2.212], [2.173, 3.764, 2.212], [-4.346, 7.528, 4.877], [-2.173, 3.764, 4.877], [0.0, 7.528, 4.877], [0.0, 0.0, 4.877], [2.173, 3.764, 4.877], [2.173, 1.255, 5.757], [-4.346, 5.018, 5.757], [-2.173, 8.782, 5.757], [4.346, 5.018, 5.757], [0.0, 5.018, 5.757], [2.055, 1.237, 8.409], [-4.185, 4.946, 8.387], [-2.234, 8.885, 8.386], [4.41, 5.046, 8.428], [-0.054, 5.022, 8.397], [-4.402, 7.496, 9.081], [-0.006, 7.598, 9.09], [2.18, 3.783, 9.249], [-2.117, 3.737, 9.524], [-8.697, 7.532, 9.555], [-0.82, 6.972, 11.468], [-3.606, 7.193, 11.558], [2.576, 4.003, 11.808], [-2.126, 4.434, 12.252], [-8.079, 7.465, 12.27], [1.486, 6.369, 12.682], [-4.648, 9.396, 12.725], [-4.868, 5.993, 13.97], [4.367, 5.064, 14.011], [1.022, 3.132, 14.015], [-1.613, 7.928, 14.08], [-6.237, 8.358, 14.772], [-0.254, 5.539, 14.773], [-3.03, 10.236, 14.815], [-3.579, 3.624, 14.823], [-3.267, 6.926, 15.968], [2.703, 4.109, 15.979], [-0.562, 2.218, 15.988], [0.02, 8.837, 15.985], [-1.951, 4.669, 16.744], [-7.924, 7.492, 16.755], [-4.68, 9.371, 16.759], [1.291, 6.543, 16.765], [0.386, 4.363, 17.415], [-5.581, 7.198, 17.419], [-2.323, 9.075, 17.42], [-2.878, 2.484, 17.422], [4.99, 3.922, 18.346], [-4.242, 4.868, 18.344], [1.729, 2.044, 18.348], [-0.988, 6.75, 18.348], [-3.978, 8.173, 19.402], [1.992, 5.344, 19.4], [-7.236, 6.291, 19.401], [-1.264, 3.465, 19.399], [3.391, 2.931, 20.35], [0.672, 7.644, 20.344], [0.132, 1.049, 20.348], [-2.587, 5.762, 20.345], [-1.69, 7.974, 20.933], [4.287, 5.144, 20.93], [-4.949, 6.091, 20.932], [1.026, 3.261, 20.932], [-3.016, 10.269, 21.897], [-3.558, 3.679, 21.871], [-6.276, 8.386, 21.897], [-0.299, 5.562, 21.872], [-3.292, 6.982, 22.929], [2.694, 4.14, 22.93], [-0.032, 8.864, 22.93], [-0.566, 2.258, 22.93], [-4.683, 9.39, 23.9], [1.303, 6.554, 23.855], [-7.942, 7.508, 23.901], [-1.958, 4.672, 23.854], [-2.32, 9.063, 24.484], [-2.853, 2.458, 24.442], [-5.579, 7.181, 24.484], [0.408, 4.34, 24.442], [4.992, 3.924, 25.466], [-4.249, 4.881, 25.372], [1.731, 2.042, 25.465], [-0.988, 6.762, 25.369], [-3.996, 8.195, 26.503], [2.006, 5.336, 26.423], [-7.249, 6.314, 26.506], [-1.254, 3.454, 26.418]]}, "structure_relaxed_in_r2scan": {"lattice_angstrom": [[6.519, 3.764, 0.0], [-8.692, 7.528, 0.0], [-1.952, -0.427, 43.017]], "species": ["Si", "Si", "Si", "Si", "Si", "Si", "Si", "Si", "Zr", "Zr", "Zr", "Zr", "Zr", "Zr", "Zr", "Zr", "Se", "Se", "Se", "Se", "Se", "Se", "Cd", "Cd", "Cd", "Cd", "Cd", "Se", "Se", "Se", "Se", "Se", "Cd", "Cd", "Cd", "Cd", "Cd", "Se", "Se", "Se", "Se", "Se", "Cd", "Cd", "Cd", "Cd", "Cd", "Se", "Se", "Se", "Se", "Se", "Cd", "Cd", "Cd", "Cd", "Cd", "Se", "Se", "Se", "Se", "Se", "Cd", "Cd", "Cd", "Cd", "Cd", "Se", "Se", "Se", "Se", "Se", "Cd", "Cd", "Cd", "Cd", "Cd", "Se", "Se", "Se", "Se", "Se", "Cd", "Cd", "Cd", "Cd", "Cd", "Se", "Se", "Se", "Se", "Se", "Se", "Zr", "Zr", "Zr", "Zr", "Zr", "Zr", "Zr", "Zr", "Si", "Si", "Si", "Si", "Si", "Si", "Si", "Si", "Zr", "Zr", "Zr", "Zr", "Zr", "Zr", "Zr", "Zr", "Si", "Si", "Si", "Si", "Si", "Si", "Si", "Si", "Zr", "Zr", "Zr", "Zr", "Zr", "Zr", "Zr", "Zr", "Si", "Si", "Si", "Si", "Si", "Si", "Si", "Si", "Zr", "Zr", "Zr", "Zr", "Zr", "Zr", "Zr", "Zr"], "cartesian_positions_angstrom": [[-3.893, 4.31, -15.764], [-0.63, 6.19, -15.769], [5.365, 3.327, -15.534], [2.095, 1.438, -15.536], [0.279, 8.371, -15.132], [2.963, 3.719, -15.136], [-2.976, 6.499, -15.12], [-0.291, 1.847, -15.125], [-1.596, 4.119, -14.318], [1.658, 5.993, -14.313], [-1.066, 10.684, -13.988], [-4.351, 8.826, -13.986], [-4.532, 5.389, -13.221], [4.541, 4.736, -13.195], [-1.237, 7.285, -13.201], [1.313, 2.859, -13.173], [0.03, 5.056, -12.275], [-3.195, 3.207, -12.189], [0.256, 0.847, -11.753], [-3.501, 7.359, -11.759], [3.527, 2.807, -11.651], [-0.17, 9.204, -11.643], [-8.706, 7.498, -9.246], [2.192, 3.709, -9.354], [-4.382, 7.525, -9.246], [-0.042, 7.578, -9.357], [-2.214, 3.733, -9.448], [2.166, 1.236, -8.378], [-4.338, 4.98, -8.442], [-2.197, 8.786, -8.377], [4.32, 5.04, -8.438], [-0.016, 5.013, -8.546], [2.173, 1.255, -5.757], [-4.346, 5.018, -5.757], [-2.173, 8.782, -5.757], [4.346, 5.018, -5.757], [0.0, 5.018, -5.757], [-4.346, 7.528, -4.877], [-2.173, 3.764, -4.877], [0.0, 7.528, -4.877], [0.0, 0.0, -4.877], [2.173, 3.764, -4.877], [-4.346, 7.528, -2.212], [-2.173, 3.764, -2.212], [0.0, 7.528, -2.212], [0.0, 0.0, -2.212], [2.173, 3.764, -2.212], [2.173, 1.255, -1.332], [-4.346, 5.018, -1.332], [-2.173, 8.782, -1.332], [4.346, 5.018, -1.332], [0.0, 5.018, -1.332], [2.173, 1.255, 1.332], [-4.346, 5.018, 1.332], [-2.173, 8.782, 1.332], [4.346, 5.018, 1.332], [0.0, 5.018, 1.332], [-4.346, 7.528, 2.212], [-2.173, 3.764, 2.212], [0.0, 7.528, 2.212], [0.0, 0.0, 2.212], [2.173, 3.764, 2.212], [-4.346, 7.528, 4.877], [-2.173, 3.764, 4.877], [0.0, 7.528, 4.877], [0.0, 0.0, 4.877], [2.173, 3.764, 4.877], [2.173, 1.255, 5.757], [-4.346, 5.018, 5.757], [-2.173, 8.782, 5.757], [4.346, 5.018, 5.757], [0.0, 5.018, 5.757], [2.044, 1.232, 8.433], [-4.197, 4.941, 8.417], [-2.232, 8.88, 8.411], [4.402, 5.034, 8.448], [-0.065, 5.022, 8.421], [-4.415, 7.498, 9.06], [-0.01, 7.591, 9.093], [2.167, 3.779, 9.254], [-2.125, 3.722, 9.513], [-8.709, 7.53, 9.551], [-0.87, 6.915, 11.505], [-3.624, 7.192, 11.58], [2.561, 4.018, 11.85], [-2.155, 4.414, 12.29], [-8.08, 7.489, 12.31], [1.493, 6.386, 12.637], [-4.648, 9.418, 12.684], [-4.863, 5.996, 14.019], [4.356, 5.056, 14.093], [1.038, 3.136, 14.088], [-1.591, 7.927, 14.121], [-6.202, 8.37, 14.791], [-0.207, 5.52, 14.81], [-3.039, 10.219, 14.839], [-3.576, 3.596, 14.849], [-3.26, 6.949, 16.003], [2.694, 4.129, 16.048], [-0.571, 2.248, 16.056], [0.004, 8.859, 16.035], [-1.948, 4.669, 16.754], [-7.919, 7.493, 16.757], [-4.671, 9.374, 16.783], [1.301, 6.552, 16.784], [0.38, 4.381, 17.46], [-5.581, 7.212, 17.446], [-2.325, 9.09, 17.454], [-2.878, 2.502, 17.467], [4.999, 3.929, 18.358], [-4.233, 4.871, 18.35], [1.738, 2.042, 18.359], [-0.979, 6.754, 18.35], [-3.969, 8.166, 19.433], [2.001, 5.346, 19.439], [-7.226, 6.285, 19.432], [-1.256, 3.464, 19.43], [3.404, 2.926, 20.341], [0.678, 7.649, 20.335], [0.143, 1.041, 20.341], [-2.581, 5.765, 20.334], [-1.689, 7.98, 20.941], [4.292, 5.146, 20.939], [-4.947, 6.098, 20.942], [1.032, 3.262, 20.94], [-3.02, 10.275, 21.888], [-3.556, 3.683, 21.852], [-6.279, 8.395, 21.886], [-0.298, 5.565, 21.851], [-3.291, 6.992, 22.926], [2.698, 4.142, 22.919], [-0.032, 8.873, 22.926], [-0.566, 2.262, 22.918], [-4.682, 9.391, 23.877], [1.305, 6.557, 23.813], [-7.942, 7.511, 23.876], [-1.956, 4.675, 23.814], [-2.312, 9.059, 24.465], [-2.846, 2.451, 24.414], [-5.572, 7.174, 24.465], [0.416, 4.333, 24.415], [4.996, 3.916, 25.411], [-4.245, 4.876, 25.318], [1.739, 2.03, 25.416], [-0.983, 6.758, 25.314], [-3.983, 8.188, 26.475], [2.011, 5.337, 26.375], [-7.24, 6.307, 26.479], [-1.25, 3.454, 26.369]]}}, {"contact_face": "(101)", "contact_strains_percent": [-0.8, -1.2], "area_angstrom2": 65.4, "formula": "Cd28Se33Si24Zr31", "electron_barrier_eV": 0.14, "hole_barrier_eV": 1.28, "interface_energy_J_per_m2": 0.05, "rough_electron_barrier_at_the_opposite_face_eV": -0.65, "depth_of_the_deepest_atom_whose_bonding_differs_from_the_bulks_angstrom": 3.9, "k_mesh": [4, 4, 1], "largest_force_eV_per_angstrom": 0.063, "relaxation_settled": true, "thickest_mixed_layer_angstrom": 0.0, "contact_atoms": 55, "contact_atoms_over_3.6_angstrom_from_the_semiconductors": 38, "structure_from_the_learned_potential": {"lattice_angstrom": [[6.519, 3.764, 0.0], [-4.346, 7.528, 0.0], [2.904, 1.448, 41.878]], "species": ["Zr", "Zr", "Si", "Si", "Si", "Si", "Si", "Si", "Si", "Si", "Zr", "Zr", "Zr", "Zr", "Zr", "Zr", "Zr", "Zr", "Se", "Se", "Se", "Se", "Cd", "Cd", "Cd", "Cd", "Se", "Se", "Se", "Se", "Cd", "Cd", "Cd", "Cd", "Se", "Se", "Se", "Se", "Cd", "Cd", "Cd", "Cd", "Se", "Se", "Se", "Se", "Cd", "Cd", "Cd", "Cd", "Se", "Se", "Se", "Se", "Cd", "Cd", "Cd", "Cd", "Se", "Se", "Se", "Se", "Cd", "Cd", "Cd", "Cd", "Se", "Se", "Se", "Se", "Cd", "Cd", "Cd", "Cd", "Se", "Se", "Se", "Se", "Zr", "Se", "Zr", "Zr", "Zr", "Zr", "Zr", "Zr", "Si", "Si", "Si", "Si", "Si", "Si", "Si", "Si", "Zr", "Zr", "Zr", "Zr", "Zr", "Zr", "Zr", "Zr", "Si", "Si", "Si", "Si", "Si", "Si", "Si", "Si", "Zr", "Zr", "Zr", "Zr", "Zr", "Zr"], "cartesian_positions_angstrom": [[-0.424, 4.391, -16.494], [2.839, 6.275, -16.492], [-3.046, 5.17, -16.397], [0.217, 7.051, -16.396], [0.996, 1.937, -16.033], [4.259, 3.822, -16.032], [-1.298, 2.153, -15.222], [1.957, 4.04, -15.22], [-1.613, 6.461, -14.914], [1.635, 8.342, -14.907], [-0.959, 9.093, -14.762], [-4.214, 7.202, -14.75], [-2.463, 4.144, -13.788], [0.808, 6.025, -13.768], [3.849, 4.549, -13.356], [0.578, 2.656, -13.356], [-1.855, 7.112, -12.323], [1.243, 8.868, -12.294], [2.989, 2.291, -12.029], [-0.201, 0.267, -11.979], [-0.626, 4.62, -11.859], [2.72, 6.531, -11.827], [0.022, 7.405, -9.888], [-2.128, 3.841, -9.229], [2.129, 3.669, -8.927], [0.01, -0.007, -8.988], [2.098, 8.718, -8.536], [2.271, 1.132, -8.425], [4.329, 5.052, -8.474], [0.034, 5.099, -8.404], [2.173, 8.782, -5.757], [2.173, 1.255, -5.757], [4.346, 5.018, -5.757], [0.0, 5.018, -5.757], [4.346, 7.528, -4.877], [0.0, 7.528, -4.877], [0.0, 0.0, -4.877], [2.173, 3.764, -4.877], [4.346, 7.528, -2.212], [0.0, 7.528, -2.212], [0.0, 0.0, -2.212], [2.173, 3.764, -2.212], [2.173, 8.782, -1.332], [2.173, 1.255, -1.332], [4.346, 5.018, -1.332], [0.0, 5.018, -1.332], [2.173, 8.782, 1.332], [2.173, 1.255, 1.332], [4.346, 5.018, 1.332], [0.0, 5.018, 1.332], [4.346, 7.528, 2.212], [0.0, 7.528, 2.212], [0.0, 0.0, 2.212], [2.173, 3.764, 2.212], [4.346, 7.528, 4.877], [0.0, 7.528, 4.877], [0.0, 0.0, 4.877], [2.173, 3.764, 4.877], [2.173, 8.782, 5.757], [2.173, 1.255, 5.757], [4.346, 5.018, 5.757], [0.0, 5.018, 5.757], [2.203, 8.909, 8.41], [2.05, 1.174, 8.4], [4.41, 5.004, 8.414], [-0.027, 4.848, 8.38], [4.265, 7.498, 9.335], [0.017, 7.472, 8.989], [2.232, 3.714, 9.269], [-0.004, -0.001, 9.632], [-0.486, 7.733, 11.477], [1.327, 4.265, 11.679], [-1.226, 3.406, 11.812], [0.995, 0.068, 12.296], [1.726, 6.403, 13.291], [5.181, 5.073, 13.837], [2.068, 2.826, 13.948], [-1.626, 5.329, 14.214], [-0.926, 7.932, 14.292], [1.272, 9.294, 14.399], [3.887, 6.867, 15.296], [0.855, 4.922, 15.354], [3.955, 3.464, 15.779], [0.537, 1.595, 15.813], [1.244, 7.96, 16.853], [-1.969, 6.057, 16.869], [2.983, 1.16, 16.941], [6.312, 3.076, 17.015], [-0.596, 3.566, 17.237], [2.693, 5.458, 17.24], [3.646, 7.556, 18.072], [0.411, 5.658, 18.082], [4.441, 2.456, 18.438], [1.176, 0.584, 18.487], [1.821, 3.22, 18.524], [5.07, 5.104, 18.554], [-0.735, 7.658, 19.594], [2.514, 9.54, 19.618], [-1.003, 4.332, 20.028], [2.266, 6.216, 20.041], [0.787, 1.251, 21.121], [4.044, 3.129, 21.108], [1.426, 3.9, 21.204], [4.689, 5.781, 21.216], [-2.135, 6.315, 21.563], [1.12, 8.195, 21.566], [3.18, 0.869, 22.369], [6.437, 2.752, 22.372], [-0.391, 3.289, 22.713], [2.868, 5.166, 22.712], [0.254, 5.936, 22.821], [3.512, 7.819, 22.821], [2.034, 2.851, 23.89], [5.293, 4.734, 23.893], [-2.566, 7.058, 24.327], [0.691, 8.938, 24.328]]}, "structure_relaxed_in_r2scan": {"lattice_angstrom": [[6.519, 3.764, 0.0], [-4.346, 7.528, 0.0], [2.877, 1.496, 41.847]], "species": ["Zr", "Zr", "Si", "Si", "Si", "Si", "Si", "Si", "Si", "Si", "Zr", "Zr", "Zr", "Zr", "Zr", "Zr", "Zr", "Zr", "Se", "Se", "Se", "Se", "Cd", "Cd", "Cd", "Cd", "Se", "Se", "Se", "Se", "Cd", "Cd", "Cd", "Cd", "Se", "Se", "Se", "Se", "Cd", "Cd", "Cd", "Cd", "Se", "Se", "Se", "Se", "Cd", "Cd", "Cd", "Cd", "Se", "Se", "Se", "Se", "Cd", "Cd", "Cd", "Cd", "Se", "Se", "Se", "Se", "Cd", "Cd", "Cd", "Cd", "Se", "Se", "Se", "Se", "Cd", "Cd", "Cd", "Cd", "Se", "Se", "Se", "Se", "Zr", "Se", "Zr", "Zr", "Zr", "Zr", "Zr", "Zr", "Si", "Si", "Si", "Si", "Si", "Si", "Si", "Si", "Zr", "Zr", "Zr", "Zr", "Zr", "Zr", "Zr", "Zr", "Si", "Si", "Si", "Si", "Si", "Si", "Si", "Si", "Zr", "Zr", "Zr", "Zr", "Zr", "Zr"], "cartesian_positions_angstrom": [[-0.424, 4.396, -16.476], [2.836, 6.277, -16.474], [-3.04, 5.164, -16.391], [0.218, 7.046, -16.385], [0.997, 1.929, -15.998], [4.26, 3.814, -15.997], [-1.314, 2.174, -15.193], [1.945, 4.053, -15.193], [-1.615, 6.468, -14.9], [1.629, 8.348, -14.897], [-0.957, 9.077, -14.736], [-4.208, 7.189, -14.747], [-2.478, 4.166, -13.79], [0.804, 6.039, -13.77], [3.838, 4.569, -13.34], [0.556, 2.673, -13.34], [-1.86, 7.094, -12.294], [1.246, 8.878, -12.28], [2.977, 2.3, -12.021], [-0.193, 0.266, -11.937], [-0.638, 4.632, -11.842], [2.709, 6.557, -11.815], [0.067, 7.396, -9.876], [-2.133, 3.826, -9.349], [2.132, 3.672, -8.901], [0.01, -0.014, -9.049], [2.135, 8.718, -8.504], [2.267, 1.137, -8.411], [4.333, 5.056, -8.457], [0.018, 5.079, -8.386], [2.173, 8.782, -5.757], [2.173, 1.255, -5.757], [4.346, 5.018, -5.757], [0.0, 5.018, -5.757], [4.346, 7.528, -4.877], [0.0, 7.528, -4.877], [0.0, 0.0, -4.877], [2.173, 3.764, -4.877], [4.346, 7.528, -2.212], [0.0, 7.528, -2.212], [0.0, 0.0, -2.212], [2.173, 3.764, -2.212], [2.173, 8.782, -1.332], [2.173, 1.255, -1.332], [4.346, 5.018, -1.332], [0.0, 5.018, -1.332], [2.173, 8.782, 1.332], [2.173, 1.255, 1.332], [4.346, 5.018, 1.332], [0.0, 5.018, 1.332], [4.346, 7.528, 2.212], [0.0, 7.528, 2.212], [0.0, 0.0, 2.212], [2.173, 3.764, 2.212], [4.346, 7.528, 4.877], [0.0, 7.528, 4.877], [0.0, 0.0, 4.877], [2.173, 3.764, 4.877], [2.173, 8.782, 5.757], [2.173, 1.255, 5.757], [4.346, 5.018, 5.757], [0.0, 5.018, 5.757], [2.192, 8.922, 8.433], [2.06, 1.18, 8.426], [4.425, 4.992, 8.436], [-0.011, 4.842, 8.408], [4.257, 7.498, 9.286], [0.018, 7.466, 8.975], [2.246, 3.715, 9.27], [-0.0, 0.007, 9.616], [-0.501, 7.682, 11.492], [1.292, 4.256, 11.702], [-1.25, 3.373, 11.807], [0.994, 0.102, 12.42], [1.741, 6.383, 13.265], [5.147, 5.05, 13.847], [2.096, 2.804, 13.947], [-1.618, 5.32, 14.225], [-0.901, 7.918, 14.348], [1.285, 9.268, 14.373], [3.879, 6.873, 15.291], [0.874, 4.906, 15.364], [3.973, 3.435, 15.795], [0.536, 1.561, 15.784], [1.249, 7.947, 16.886], [-1.94, 6.042, 16.892], [2.995, 1.153, 16.959], [6.336, 3.054, 17.023], [-0.577, 3.533, 17.231], [2.708, 5.442, 17.236], [3.659, 7.552, 18.065], [0.418, 5.652, 18.09], [4.453, 2.448, 18.469], [1.178, 0.582, 18.508], [1.84, 3.203, 18.529], [5.077, 5.089, 18.579], [-0.732, 7.653, 19.62], [2.523, 9.537, 19.643], [-1.006, 4.336, 20.023], [2.271, 6.223, 20.018], [0.775, 1.273, 21.125], [4.037, 3.148, 21.121], [1.419, 3.918, 21.198], [4.676, 5.799, 21.218], [-2.136, 6.317, 21.566], [1.123, 8.2, 21.567], [3.161, 0.899, 22.359], [6.424, 2.784, 22.367], [-0.402, 3.314, 22.72], [2.854, 5.194, 22.716], [0.246, 5.955, 22.819], [3.505, 7.839, 22.827], [2.017, 2.885, 23.892], [5.275, 4.76, 23.898], [-2.588, 7.102, 24.296], [0.669, 8.981, 24.294]]}}], "notes_on_the_results": {"notes": ["in cells 1 and 2 the two interfaces together are rich in the semiconductor's anions, as the search could choose among a face's endings and add atoms; a real contact with fewer to draw on could have another barrier", "at electron barriers under 0.16 eV the Fermi level is inside r²SCAN's own conduction band, whose electrons may hold the barrier up", "a negative interface energy may mean that the two crystals gain by reacting, or may come from where a free chemical potential was put in its range. The barrier is that of the arrangements found, and another search could give a different one", "the search could add or remove atoms at the chemical potentials given, as if from a reservoir, and the interface energy includes what that gained; had the two crystals been their only source, with pure elements left over, the same cells would give 1.17 J/m², or less if those elements reacted in turn", "the calculated gap is 0.2 to 0.4 eV narrower than the measured one"]}, "run_times": ["structure search with the learned potential PET-MAD, 3 runs (90 to 149 atoms): 440 to 1,027 s each on 16 vCPUs (AMD EPYC).", "r²SCAN relaxation in our DFT code, 2 runs (116 to 149 atoms): 246 to 278 s each on 16 vCPUs (AMD EPYC).", "r²SCAN single point in our DFT code (149 atoms): 785 s on 60 vCPUs (Intel Xeon).", "r²SCAN single point in our DFT code (116 atoms): 268 s on 16 vCPUs (AMD EPYC)."]}